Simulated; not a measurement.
{"material": "amorphous Sn₃₆Zr₂₆Mg₂₀Ga₁₈ oxide", "nominal_atomic_percent": {"Ga": 6.64, "Mg": 7.38, "O": 63.1, "Sn": 13.28, "Zr": 9.59}, "how_its_cells_were_made": "The learned potential PET-MAD-S 1.6 cooled 6 melts of about 99 atoms (starting temperature 3700 to 4300 K) at 81 to 94 K/ps, with its pressure corrected to DFT's, to 45% of their starting temperature, and then to 300 K in a few ps. VASP, in r²SCAN+rVV10 without spin, then relaxed each glass's atoms and volume at 0 K. Springs kept the hot anions from pairing. So fast a quench leaves more disorder than a real glass has, and the composition may really crystallise or unmix.", "cell": "Number 2 of 6. One cell's values scatter about the glass's.", "atoms_in_the_cell": {"Ga": 6, "Mg": 8, "O": 61, "Sn": 13, "Zr": 9}, "structure": {"method": "A learned potential's quench, last relaxed in r²SCAN+rVV10 by our DFT code.", "cubic_cell_side_angstrom": 10.684, "positions_angstrom": {"Ga": [[2.34, 1.12, 5.78], [3.41, 9.01, 4.9], [3.12, 5.91, 3.48], [10.03, 0.94, 5.06], [9.03, 2.86, 9.16], [0.39, 8.98, 6.26]], "Mg": [[0.66, 10.31, 3.06], [9.95, 2.67, 1.55], [8.16, 10.68, 7.96], [7.41, 6.34, 0.73], [3.52, 9.0, 7.75], [7.17, 2.03, 3.57], [9.96, 5.52, 10.3], [10.24, 8.3, 1.33]], "O": [[4.71, 9.35, 6.2], [2.15, 8.59, 6.26], [7.13, 3.66, 6.67], [9.37, 4.0, 7.65], [4.29, 4.59, 4.17], [2.49, 10.59, 4.35], [0.17, 1.51, 3.47], [5.28, 5.38, 6.62], [5.33, 5.14, 9.17], [9.52, 1.16, 8.79], [4.88, 10.03, 3.7], [6.47, 4.46, 0.86], [1.36, 5.4, 3.54], [9.91, 3.6, 10.55], [1.96, 9.32, 9.11], [9.75, 7.77, 3.51], [10.34, 9.84, 4.8], [6.45, 6.44, 2.57], [5.36, 1.65, 4.85], [7.22, 3.06, 9.3], [1.32, 2.65, 8.71], [5.36, 2.46, 2.25], [4.34, 2.95, 7.27], [6.7, 8.35, 4.47], [10.29, 9.61, 7.88], [8.22, 6.11, 9.51], [2.75, 2.44, 4.48], [9.83, 3.89, 3.11], [2.96, 0.57, 7.43], [3.76, 7.59, 3.72], [3.07, 0.93, 1.58], [0.62, 1.14, 6.43], [7.67, 6.8, 7.07], [10.37, 7.74, 10.02], [4.5, 2.13, 10.06], [0.52, 5.7, 8.73], [8.51, 1.89, 5.17], [6.71, 0.46, 0.17], [6.89, 3.87, 4.13], [8.82, 5.7, 4.84], [0.14, 3.66, 5.53], [7.39, 0.11, 3.58], [2.6, 7.4, 0.22], [1.62, 0.79, 10.33], [9.42, 6.31, 1.33], [10.07, 7.48, 6.59], [6.39, 0.68, 7.32], [3.91, 5.43, 1.83], [9.87, 10.23, 1.57], [4.57, 9.25, 1.15], [7.67, 9.13, 9.14], [2.95, 4.5, 9.83], [1.43, 9.09, 1.79], [4.6, 10.0, 9.17], [8.03, 9.52, 6.32], [3.37, 6.94, 8.45], [2.31, 4.81, 6.59], [1.43, 3.18, 1.64], [7.24, 8.8, 1.39], [8.04, 2.05, 1.68], [5.77, 7.26, 10.57]], "Sn": [[5.38, 3.6, 5.62], [1.09, 3.32, 3.68], [0.71, 4.12, 7.47], [5.67, 4.6, 2.67], [4.03, 1.15, 3.27], [8.76, 3.84, 5.52], [4.74, 1.2, 8.25], [8.01, 10.66, 1.72], [6.36, 2.5, 0.35], [3.77, 4.95, 7.87], [9.99, 5.86, 3.17], [1.51, 7.37, 9.22], [6.05, 9.25, 10.35]], "Zr": [[6.33, 10.28, 5.42], [4.12, 6.12, 10.61], [7.0, 5.15, 8.08], [2.69, 9.76, 0.51], [2.42, 2.64, 10.67], [5.64, 8.28, 2.75], [0.79, 0.51, 8.5], [8.96, 7.78, 8.39], [8.49, 7.79, 5.23]]}}, "density": {"method": "The volume that VASP's r²SCAN+rVV10 gave after the learned potential's quench.", "known_error": "It was 4% from the measured density (root mean square) in 45 oxide glasses and dense films.", "g_per_cm3": 5.38}, "thermal_conductivity": {"method": "Calculated by the harmonic theory of Allen and Feldman, in r²SCAN+rVV10 without spin, by our plane-wave PAW DFT code. That relaxed the cell's atoms again at its volume, to 0.003 eV/Å, and found its force constants by perturbation theory, at 500 eV and Γ. They were interpolated to 4×4×4 wavevectors, with the long-ranged forces of the Born charges. A mode's diffusivity sums its couplings to the others by the heat flux, and we gave that sum's delta function a Gaussian's standard deviation of 1.2 meV, which is four spacings of the lower half of the modes. The modes have Bose–Einstein statistics, and the structure is frozen at every temperature. Anharmonicity, the long free paths of sound waves, any electrons' heat and a film's interfaces are left out.", "known_error": "It usually reads low, and it failed its check on films. For about 55 bulk oxide glasses at room temperature, it gave a median 0.8 of the measured value, and 0.65 to 1.1 for eight in ten. About a quarter of those were measured as diffusivities, which we multiplied by our own heat capacities. For 19 oxide and nitride films the median was 0.8 too, but that range was 0.5 to 1.6, and it predicted the changes between one laboratory's films no better than assuming none. In–Zn and In–Ga–Zn oxides read 0.45 to 0.75, and no oxide of Hf or Zr could be checked. Other temperatures are nearly unchecked, and the cold values can be much lower still, as Si₃N₄'s was at 100 K.", "cautions": ["Some of these results are doubtful; see the notes after them."], "at_300_k_w_per_m_k": 0.9, "along_x_y_and_z_at_300_k_w_per_m_k": [0.852, 0.913, 0.935], "by_temperature_w_per_m_k": {"100 K": 0.456, "150 K": 0.629, "200 K": 0.752, "250 K": 0.838, "300 K": 0.9, "400 K": 0.976, "500 K": 1.02, "600 K": 1.04}, "notes_on_the_results": {"cautions": ["In this cell, some interpolated modes away from Γ are imaginary, and are left out."]}}, "dielectric_response": {"method": "Perturbation theory in r²SCAN+rVV10 by our DFT code, on a shifted 2×2×2 mesh, with the ions' part from the harmonic modes at Γ. One soft mode can dominate that part in a cell.", "known_error": "These weren't themselves checked against measurements. In 356 oxide cells both constants were a median 2% above those of a method in VASP, whose static constant erred by about 25% against measured oxides. That one was 1.6 to 1.8 times too high for five of nine films with much La or Zr, and only 0.4 to 0.6 of the four highest measured constants, those of Nb₂O₅, SrTa₂O₆, LaLuO₃ and a bismuth borate.", "electronic_dielectric_constant": 3.92, "static_dielectric_constant": 15.4, "mean_born_charges_e": {"Ga": 2.86, "Mg": 2.14, "O": -2.14, "Sn": 3.98, "Zr": 4.96}}, "run_times": ["r²SCAN+rVV10 relaxation, perturbation theory with a field and Allen–Feldman sums in our DFT code (97 atoms): 595 s on 16 vCPUs (AMD EPYC)."]}